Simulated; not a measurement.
{"formula": "Mg2Rh3Sb", "space_group": "Cmmm", "property": "plasma frequency and Fermi velocity", "method": {"name": "r²SCAN", "program": "The DFT code and BoltzTraP2 26.3.1", "known_error": "In our tests on 28 metals, its plasma frequencies missed the measured ones by 13% in the median and were mostly too high, most of all in the magnets Fe and FeSn, at 1.7 and 2.6 times the measured."}, "notes": ["BoltzTraP2 interpolated the bands from 1283 irreducible k-points. The sums over the Fermi surface are at 300 K, without spin–orbit coupling. The plasma frequency is Drude's, unscreened. All electrons are taken to have one mean free path λ, which isn't calculated. Correlations that make electrons heavier are left out."], "structure": {"cell": {"a": 4.457, "b": 13.432, "c": 6.188}, "sites": [["Mg", "2a", 0, 0, 0], ["Mg", "2d", 0, 0, 0.5], ["Mg", "4i", 0, 0.3328, 0], ["Rh", "4l", 0, 0.5, 0.2486], ["Rh", "8n", 0, 0.1718, 0.2606], ["Sb", "4j", 0, 0.3425, 0.5]], "relaxed_in": "r²SCAN", "starting_structure": "a calculated one from the Alexandria database"}, "values": {"plasma_frequency_eV": 3.97, "rms_fermi_velocity_1e5_m_per_s": 4.82, "resistivity_times_mean_free_path_1e-16_ohm_m2": 18.2, "lowest_plasma_frequency_eV": 3.05, "highest_plasma_frequency_eV": 4.4, "resistivity_times_mean_free_path_along_best_axis_1e-16_ohm_m2": 13.8, "resistivity_times_mean_free_path_along_worst_axis_1e-16_ohm_m2": 37.1}, "ground_state": {"method": "r²SCAN", "program": "dft", "energy_above_hull_meV_per_atom": 53, "magnetic_order": "none"}, "notes_on_the_results": {"notes": ["The plasma frequency is 4.40 eV along a, 4.33 along b and 3.05 along c, with a root mean square of 3.97. On their own k-mesh, these sums have 0.40 states per eV and atom at the Fermi level.", "The resistivity times λ is 13.8 × 10⁻¹⁶ Ω m² along a, 15.3 along b and 37.1 along c, with a harmonic mean of 18.2.", "The remaining notes are on the crystal's structure and ground state.", "The crystal lies 53 meV per atom above another structure of this formula, one from OQMD in space group P-3m1."]}, "run_times": {"this_property": ["r²SCAN single point with band energies, 8 runs (12 atoms, 270 k-points): from 10 s (bands at 478 k-points) to 29 s (bands at 641 k-points) on 16 vCPUs, summing to 2.8 min.", "BoltzTraP2, band interpolation and Boltzmann transport, 4 runs (12 atoms, 8 bands): from 9 s (83 irreducible k-points) to 15 s (1,283 irreducible k-points) on 4 vCPUs (Intel Xeon), summing to 44 s.", "Together these used 47 vCPU-minutes."]}}